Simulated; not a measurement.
{"formula": "Rb3Bi2Br9", "space_group": "P2_1/c", "property": "effective masses", "method": {"name": "r²SCAN+rVV10 without spin–orbit coupling or phonons, as the bare bands' conductivity masses, averaged over each edge's carriers at 300 K", "program": "The DFT code and BoltzTraP2 26.3.1", "known_error": "Without spin–orbit coupling, masses in compounds of Tl, Pb, Bi, Po or At can be far off, and in our tests on two lead chalcogenides were about four times the measured ones or more."}, "notes": ["A carrier's mass is the harmonic mean over directions.", "The distance to the next band is the least at one k-point, among the states within 0.1 eV of the edge.", "Spin–orbit coupling on its heavy atoms can change the masses markedly.", "Coordinates of k are in the reciprocal axes of the conventional cell.", "The remaining notes are on the crystal's structure and ground state.", "Without spin–orbit coupling, the gap in r²SCAN+rVV10 of a compound of Pb, Bi or Po can be far wider than the real one, as it is in PbTe and Bi₂Te₃.", "With spin–orbit coupling a gap in r²SCAN+rVV10 is usually too narrow, so it needn't be nearer the real one than the gap without."], "caution": "Some of these results are doubtful; see the notes after them.", "structure": {"cell": {"a": 18.994, "b": 8.114, "c": 13.263, "beta": 91.36}, "sites": [["Rb", "4e", 0.0642, 0.0903, 0.31], ["Rb", "4e", 0.2607, 0.564, 0.4886], ["Rb", "4e", 0.4204, 0.078, 0.6537], ["Bi", "4e", 0.1583, 0.5142, 0.1565], ["Bi", "4e", 0.34, 0.0036, 0.323], ["Br", "4e", 0.0512, 0.1829, 0.5821], ["Br", "4e", 0.0928, 0.6915, 0.6172], ["Br", "4e", 0.1052, -0.0016, 0.8474], ["Br", "4e", 0.2112, 0.5281, 0.9465], ["Br", "4e", 0.2475, 0.2065, 0.185], ["Br", "4e", 0.2898, 0.6903, 0.2237], ["Br", "4e", 0.3899, 0.2146, 0.9149], ["Br", "4e", 0.4166, 0.6958, 0.9535], ["Br", "4e", 0.4415, 0.0031, 0.1794]], "relaxed_in": "r²SCAN+rVV10", "starting_structure": "a calculated one from the Materials Project"}, "values": {"electron_mass_mₑ": 0.98, "electron_masses_by_direction_mₑ": {"along b": 0.61, "at 7° from c": 1.2, "at 7° from the normal to the bc plane": 1.8}, "electron_density_of_states_mass_mₑ": 0.97, "effective_density_of_conduction_states_at_300_K_per_cm3": 2.4e+19, "conduction_bottom_at": "Γ", "distance_to_the_next_conduction_band_eV": 0.0, "hole_mass_mₑ": 2.0, "hole_masses_by_direction_mₑ": {"at 5° from a": 1.1, "along b": 2.9, "at 5° from the normal to the ab plane": 4.3}, "hole_density_of_states_mass_mₑ": 3.0, "effective_density_of_valence_states_at_300_K_per_cm3": 1.3e+20, "valence_top_at": "Γ", "distance_to_the_next_valence_band_eV": 0.0}, "ground_state": {"method": "r²SCAN+rVV10", "program": "dft", "energy_above_hull_meV_per_atom": 0, "magnetic_order": "none"}, "notes_on_the_results": {"notes": ["With spin–orbit coupling the valence top is at a point near k = (0, 0, 0.17), so the holes' masses may differ from these.", "The remaining notes are on the crystal's structure and ground state.", "Learned potentials relaxed some other structures of this formula and put them higher, and DFT didn't calculate them, so one may still be lower.", "The ground state's band edges weren't searched for again with spin–orbit coupling, so its gap with that may be too wide."]}, "run_times": {"this_property": ["r²SCAN+rVV10 single point with band energies, 7 runs (56 atoms, 6 k-points): from 13 s (bands at 1 k-point) to 6.3 min (bands at 320 k-points) on 16 vCPUs, summing to 20 min.", "BoltzTraP2, band interpolation and Boltzmann transport (56 atoms, 17 bands, 338 irreducible k-points): 10 s on 4 vCPUs (AMD EPYC).", "Together these used 5.2 vCPU-hours."]}}